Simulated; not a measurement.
{"formula": "CaSnF6", "space_group": "Fm-3m", "property": "point defect", "of": {"defect": "S on F's site"}, "method": {"name": "r²SCAN supercell at one k-point, searched from several starting structures in PBEsol, corrected for its size, and set against HSE06's band edges", "program": "VASP 6.6.1, with our DFT code for the band edges and the permittivity, and pydefect 0.10.1 for the correction", "known_error": "Twenty-four acceptors' levels were 0.26 eV from measured ones on average, and mostly too deep; formation energies were 0.5 eV off for Schottky and Frenkel pairs, nearly all in halides, and a like calculation of neutral oxygen vacancies was 0.8 eV off."}, "notes": ["Only the nearest neighbours are listed, so longer bonds may be left out.", "The remaining notes are on the crystal's structure and ground state.", "The gap of a halide in r²SCAN is typically 25 to 35% too narrow, by our tests."], "caution": "Some of these results are doubtful; see the notes after them.", "values": {"stable_charges": null, "transition_levels": null, "formation_energy_with_fermi_level_at_valence_band_top_eV": null, "formation_energy_with_fermi_level_in_mid_gap_eV": null}, "structure": {"cell": {"a": 8.427}, "sites": [["Ca", "4a", 0, 0, 0], ["Sn", "4b", 0.5, 0.5, 0.5], ["F", "24e", 0.2664, 0, 0]], "relaxed_in": "r²SCAN", "starting_structure": "a calculated one from the Materials Project"}, "ground_state": {"method": "r²SCAN", "program": "our DFT code", "energy_above_hull_meV_per_atom": 0, "magnetic_order": "none"}, "notes_on_the_results": {"notes": ["Charges from +3 to −1 were calculated, in a supercell of 48 atoms whose images lie 10.3 Å apart. There, at one mean-value k-point, away from Γ, VASP relaxed 17 defect structures with PBEsol, and then, with r²SCAN, the best at each charge that the defect held. A relaxation stops, often at its first step in the second functional, once it is predicted to gain under 4 meV more in the first or 8 meV in the second, and that gain is counted. One that runs out of steps may have up to 50 meV left. The size correction (after Kumagai and Oba) uses a static permittivity of 4.4.", "The band edges are HSE06's, by our DFT code, 8.1 eV apart. Aligned by the mean electrostatic potential, HSE06's valence-band top lies 1.12 eV below r²SCAN's, and its conduction-band bottom 0.28 eV above r²SCAN's, whose gap is 6.69 eV with the supercell's settings. These values leave out spin–orbit coupling, which hardly changes the ground state's gap. Unless it is said below, a deep level stays put while those edges move, so its depth changes by that edge's shift.", "The defect's levels aren't settled, since at a charge of +3 the whole cell rearranged. Started from the same rearrangement, the perfect supercell gains nothing that matters in PBEsol, so the rearrangement is the defect's own, and reaches too far for this cell.", "The study goes on without counting those runs of the defect, so none of the numbers below is settled. That leaves no calculated state at a charge of +3, though one there may be stable. It may lie far lower, so any formation energy below may be far too high, and any charge beyond those that were calculated is a guess. As the Fermi level rises through the gap, the defect's charge goes from +2 to +1, then 0, then −1. (+2/+1) lies 2.02 eV above the valence-band top and 6.08 eV below the conduction-band bottom. (+1/0) lies 3.52 eV above the valence-band top and 4.58 eV below the conduction-band bottom. (0/−1) lies 5.22 eV above the valence-band top and 2.88 eV below the conduction-band bottom. A missing state could only deepen the acceptor level.", "At a charge of −1, it has 1 Sn at 2.31 Å and 2 Ca at 2.75 to 3.12 Å, where F had 1 Sn at 1.97 Å and 1 Ca at 2.25 Å, and lies 1.4 Å off the site, and one F atom has moved 1.2 Å away from the defect's site. At a charge of 0, with one unpaired electron and 89% of the atoms' spin on one S, it has 1 Sn at 2.45 Å and 1 Ca at 2.85 Å, where F had 1 Sn at 1.97 Å and 1 Ca at 2.25 Å, and lies 1.4 Å off the site, and 3 F atoms have moved 0.6 to 0.8 Å off their sites. At a charge of +1, it has 1 F at 1.62 Å, where F had 1 Sn at 1.97 Å and 1 Ca at 2.25 Å (of which 1 Ca is now 3.20 Å away and 1 Sn is now 2.40 Å away), and lies 1.6 Å off the site, and one F atom has moved 2.4 Å off its site. At a charge of +2, with one unpaired electron and 76% of the atoms' spin on one S, it has 1 F at 1.67 Å, where F had 1 Sn at 1.97 Å and 1 Ca at 2.25 Å (of which 1 Ca is now 3.31 Å away and 1 Sn is now 2.63 Å away), and lies 1.7 Å off the site, and one F atom has moved 1.1 Å towards the defect's site.", "Formation energy, not settled: 1.96 eV with the Fermi level in mid-gap (−3.57 eV at the valence-band top and −0.92 eV at the conduction-band bottom), under the conditions of growth that favour the defect most, with chemical potentials, counted from the elements at 0 K, of 0.00 eV for S and −3.08 eV for F, in equilibrium with elemental S, solid CaF₂ from the Materials Project and solid SnS₂ from the Materials Project. Where the energy is below zero, the defect would form until it had moved the Fermi level.", "At a charge of −1 the defect can capture a hole from the valence-band top, which frees 5.22 eV. Its luminescence isn't settled, since its levels aren't, so these numbers are only for information. The atoms then move, by 7.0 amu^½ Å in mass-weighted distance, and give 1.53 eV to phonons, so the emission peaks at 3.69 eV. Of that relaxation, 0.63 eV is the correction for the cell's size, mostly for the ions' polarisation beyond it. The motion and its forces are only those within the cell. By the forces that set off that motion, the phonons' mean energy is 38 meV, and so the Huang–Rhys factor is 40. That makes the band 0.57 eV wide at half its height in the cold, and 0.72 eV at 300 K. The two states' parabolas cross 2.2 eV up, which is the classical barrier to capture without light. Any error in HSE06's gap passes into these energies.", "At a charge of +3 and +2 at least one starting structure didn't settle, or rearranged the whole cell, and is left out.", "These further numbers aren't settled. A state at a charge of +3 isn't counted, since the whole cell rearranged. If it is counted, then by r²SCAN's own states, at +3, +2, +1, 0 and −1, (+3/+1) lies 2.78 eV above the valence-band top.", "Another form of this crystal is 2 meV per atom lower, so this one may be unstable to a distortion that this supercell can't hold."]}, "run_times": {"this_property": ["Our DFT code, HSE06 single point (8 atoms, 4×4×4 k-mesh): 12 s on 16 vCPUs (AMD EPYC).", "Our DFT code, r²SCAN single point with band energies (8 atoms, 5×5×5 k-mesh, bands at 4 k-points): 5 s on 4 vCPUs (AMD EPYC).", "Our DFT code, r²SCAN DFPT Γ-point phonons, permittivity and Born charges with their ground state (8 atoms, 4×4×4 k-mesh, further k-points of its own for the field's response): 27 s on 4 vCPUs (AMD EPYC).", "pydefect, finite-size charge corrections, 20 runs: 1 to 3 s each on 4 vCPUs (AMD EPYC), summing to 41 s.", "Its runs, timed or not, include those on the perfect crystal, and any on an element, but not those behind its hull of competing phases."]}}